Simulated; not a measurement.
{"formula": "BiZn2VO6", "space_group": "P-1", "property": "orbital make-up of the electronic states", "method": {"name": "r²SCAN, with Löwdin's projections of the states", "program": "our DFT code", "known_error": "In our tests on 61 crystals, our DFT code and VASP agreed within 0.05 eV on a centre and 1 point on a share nine times in ten, but another choice of orbitals often changes a share by 10 to 60% of itself, and typically moves a centre by 0.1 eV, or by 0.3 for an early metal's d and 0.7 for a metal's p."}, "notes": ["Our DFT code projects the states on free atoms' orbitals, made orthogonal by Löwdin's method, and our own script averages over energy, so counts and shares are approximate.", "A shell's centre is the mean energy of the middle 80% of its filled states, over all its element's atoms, and its marks are the means around their 10% and 90% points. Its count includes its share of the bonds, so a formally empty shell has one too.", "What a shell has below the lowest energy that is counted, as in the 2s bands of N, O and F, is left out, so its count can be short.", "In our tests against measurement (in arXiv:1505.05245 and arXiv:2007.11150), r²SCAN put the d states of Zn and Cd 1.6 to 3.2 eV too high.", "Energies are from the valence-band top, and states are counted down to −12 eV, or −17 for Bi 6s and Zn 3d. A shell may have gaps between its marks, so its centre is a mean and needn't be a level. Weight in a distant band can pull a mark far out, and the centre too.", "The shares of the highest filled and the lowest empty state are means over any states that are degenerate with them. Those within 0.3 eV can differ, since a flatter band nearby can outweigh that state.", "The rest of the states lies in shells that aren't named, such as most elements' outer s, or in no orbital, as between the atoms. Most metals' empty p shells aren't projected on, so their neighbours' counts and shares take in part of that weight.", "These states are calculated without spin–orbit coupling, which would split Bi 6p."], "values": {"filled_shells": {"Bi 6s": {"electrons_per_atom": 1.7, "centre_eV": -7.74, "lower_mark_eV": -9.2, "upper_mark_eV": -0.7}, "Bi 6p": {"electrons_per_atom": 1.3, "centre_eV": -3.42, "lower_mark_eV": -5.3, "upper_mark_eV": -0.7}, "Zn 3d": {"electrons_per_atom": 9.9, "centre_eV": -4.36, "lower_mark_eV": -5.3, "upper_mark_eV": -2.2}, "V 3d": {"electrons_per_atom": 2.9, "centre_eV": -3.62, "lower_mark_eV": -5.2, "upper_mark_eV": -1.6}, "O 2p": {"electrons_per_atom": 5.0, "centre_eV": -2.65, "lower_mark_eV": -5.2, "upper_mark_eV": -0.6}}, "shares_within_0.3_eV_of_the_valence_band_top_percent": {"O 2p": 75, "Zn 3d": 11, "Bi 6s": 6, "Bi 6p": 4, "V 3d": 2, "the rest": 2}, "shares_within_0.3_eV_of_the_conduction_band_bottom_percent": {"V 3d": 66, "O 2p": 20, "Bi 6p": 7, "the rest": 7}, "shares_of_the_highest_filled_state_percent": {"O 2p": 74, "Bi 6s": 10, "Zn 3d": 8, "Bi 6p": 5, "V 3d": 2, "the rest": 2}, "shares_of_the_lowest_empty_state_percent": {"V 3d": 68, "O 2p": 16, "Bi 6p": 11, "the rest": 5}}, "structure": {"cell": {"a": 5.724, "b": 6.865, "c": 6.896, "alpha": 80.29, "beta": 79.1, "gamma": 80.54}, "sites": [["Bi", "2i", 0.2159, 0.2963, 0.2145], ["Zn", "2i", 0.276, 0.9084, 0.5886], ["Zn", "2i", 0.2795, 0.3879, 0.6714], ["V", "2i", 0.2281, 0.8051, 0.1152], ["O", "2i", 0.0094, 0.3131, 0.8938], ["O", "2i", 0.1348, 0.6606, 0.6209], ["O", "2i", 0.1393, 0.9849, 0.2791], ["O", "2i", 0.337, 0.9056, 0.8825], ["O", "2i", 0.3584, 0.1905, 0.4938], ["O", "2i", 0.4444, 0.622, 0.1948]], "relaxed_in": "r²SCAN", "starting_structure": "a calculated one from the Materials Project"}, "ground_state": {"method": "r²SCAN", "program": "our DFT code", "energy_above_hull_meV_per_atom": 3, "magnetic_order": "none"}, "notes_on_the_results": {"notes": ["The remaining notes are on the crystal's structure and ground state.", "Without spin–orbit coupling, a wide gap in r²SCAN of an oxide of Bi is typically within about 10% of the measured edge of absorption."]}, "run_times": {"this_property": ["Our DFT code, r²SCAN single point with density of states (20 atoms, 80 k-points, 810-point k-mesh for the density of states): 1.7 min on 16 vCPUs (Intel Xeon)."]}}